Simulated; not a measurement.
{"formula": "CoNpI6", "space_group": "C2/m", "property": "effective masses", "method": {"name": "r²SCAN+U+rVV10 without spin–orbit coupling or phonons, as the bare bands' conductivity masses, averaged over each edge's carriers at 300 K", "program": "The DFT code and BoltzTraP2 26.3.1"}, "notes": ["A carrier's mass is the harmonic mean over directions.", "The distance to the next band is the least at one k-point, among the states within 0.1 eV of the edge.", "The masses are averaged over magnetic domains.", "The moments are held in their order, which a real crystal may have lost at 300 K. Another order, even of nearly the same energy, can halve or double a heavy mass.", "Values are capped at 50 mₑ. A heavier mass is only rough, and the interpolation's noise can make it far too light.", "These masses can depend strongly on the U, and with the same U two codes differed by a quarter in one of our tests. Real carriers in such a crystal may hop as small polarons, which are left out.", "In reality an actinide's 5f bands are much changed by spin–orbit coupling and by correlation, which are left out, so the figures for any edge that is made of them are only a rough guide.", "The remaining notes are on the crystal's structure and ground state.", "A partly filled 5f shell has several states in r²SCAN, and a calculation can end in one that is up to 0.1 eV per atom above the lowest, with another gap and another ranking of the magnetic orders.", "The ground state's moments on neptunium are the spins alone, without the orbital moments that spin–orbit coupling brings. The real moments on neptunium, and their order, may be quite different, or they may vanish.", "r²SCAN puts the filled 5f levels of neptunium too high and the empty ones too low, so the real gap may be much wider than r²SCAN's, as it was by 1.5 to 2 eV in our tests of three dioxides.", "r²SCAN+U+rVV10 can choose the wrong magnetic order, or give one to a crystal that really has none."], "caution": "Some of these results are doubtful; see the notes after them.", "structure": {"cell": {"a": 7.215, "b": 12.546, "c": 6.971, "beta": 90.12}, "sites": [["Co", "2a", 0, 0, 0], ["Np", "2c", 0, 0, 0.5], ["I", "4i", 0.3233, 0, 0.7654], ["I", "8j", 0.1584, 0.1614, 0.2327]], "relaxed_in": "r²SCAN+U+rVV10 (U = 2.3 eV on Co)", "starting_structure": "a calculated one from the Alexandria database"}, "values": {"electron_mass_mₑ": 8.7, "electron_masses_by_direction_mₑ": {"at 6° from c": 3.8, "along b": 17, "at 6° from the normal to the bc plane": "over 50"}, "electron_density_of_states_mass_mₑ": 7.8, "effective_density_of_conduction_states_at_300_K_per_cm3": 5.4e+20, "distance_to_the_next_conduction_band_of_its_spin_eV": 0.01, "hole_mass_mₑ": 4.0, "hole_masses_by_direction_mₑ": {"along b": 2.7, "at 3° from the normal to the bc plane": 3.0, "at 3° from c": 23}, "hole_density_of_states_mass_mₑ": 6.3, "effective_density_of_valence_states_at_300_K_per_cm3": 3.9e+20, "distance_to_the_next_valence_band_of_its_spin_eV": 0.05}, "ground_state": {"method": "r²SCAN+U+rVV10", "program": "dft", "energy_above_hull_meV_per_atom": 25, "magnetic_order": "antiferromagnetic"}, "notes_on_the_results": {"notes": ["Electrons: 3.75 mₑ at 6° from c, 16.7 along b and 56 at 6° from the normal to the bc plane, with a harmonic mean of 8.71. Their density-of-states mass, with all bands and valleys, is 7.78 mₑ. At the edge's own wavevector, the next band of its spin lies 0.14 eV higher. Among the states within 0.1 eV of the edge, that vertical distance falls to about 0.01 eV.", "The gap of these bands, 1.16 eV, is well under HSE06's, 1.96, so their edges may be other states than the real ones, or have other shapes.", "The magnetic cell is twice as large as the crystal's primitive cell. That folds the bands, so the next band can be the same one, brought from another wavevector.", "The remaining notes are on the crystal's structure and ground state.", "The crystal's relaxation moved far from the starting structure.", "The crystal's structure is within 0.1 Å of space group P-31m."], "on_the_method": {"known_error": "We have no test on magnets or on bands as narrow as its electrons' and holes', whose masses depend strongly on the functional and the U, and whose real carriers often hop as small polarons."}}, "run_times": {"this_property": ["r²SCAN+U+rVV10 single point with band energies, 6 runs (16 atoms, 64 k-points, spin-polarised): from 2.7 min (bands at 1 k-point) to 8.1 min (bands at 320 k-points) on 16 vCPUs, summing to 29 min.", "BoltzTraP2, band interpolation and Boltzmann transport (16 atoms, 22 bands, 563 irreducible k-points): 10 s on 4 vCPUs (AMD EPYC).", "Together these used 7.8 vCPU-hours."]}}